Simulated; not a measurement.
{"film": "amorphous Y₂O₃", "guest": "Cs", "method": "Plane-wave PAW DFT in our DFT code, at Γ, in fixed periodic cells with one added atom of the guest. Many starts were proposed by a learned potential, and r²SCAN found every structure here, with a cutoff of 330 eV, coarse grids and a held total spin. Energies are single points at those structures, with a free spin and the program's search for lower electronic states, in r²SCAN, r²SCAN+rVV10 and PBEsol at 570 eV, and in HSE06 and DD-PBE0 at 510 eV. (The cutoffs are smooth, and the program's warnings quote their upper ends, 10% higher.) Another method may prefer another site, spin or path than r²SCAN's. DD-PBE0 is PBE0 with 1/ε∞ of exact exchange, here 0.26. A full shell with a wide gap was tested for a magnetic state only in r²SCAN. There is no spin–orbit coupling, and no thermal or zero-point term. A cell's highest filled and lowest empty Kohn–Sham levels are given where they lie at the guest, shifted for its images, which can put them outside the gap.", "cells": "The film is modelled by 6 periodic cells, with no surface, which were chosen from 12 for a low energy and a wide gap. First the learned potential PET-MAD-S 1.6 quenched them from the melt at a median rate of about 600 K/ps, with springs to keep hot anions from pairing. r²SCAN, in an earlier build of our DFT code, then aged each by keeping whichever of over 100 local disturbances lowered it, and r²SCAN+rVV10 relaxed it to zero stress. This record uses 1 of them. Cell 1 is left out, as its film partly crystallised during the searches.", "check_against_measurements": "We found no measured energy of solution or charge level to check these against. Ten ions' bonds in silica, two silicate glasses and As₂Se₃ were a mean of 3.7% from those in X-ray absorption, and mostly too long, which missed our mark of 3%. The measured ions have compensating charges nearby, which these lack, and six are in a glass of another composition.", "known_errors": "Cells scatter by a median 0.14 eV, and in 10 trials another seed's first search moved the stablest energy by a mean of 0.15 eV (each about 6% of a typical one), and at worst by 0.65 eV. In cells four times as large, 9 energies at charge +1 moved by a mean of 0.02 eV (about 1%), 16 at +2 by 0.10 eV (2%), and 10 at higher charges by 0.25 eV (5%), and at worst by 0.53 eV. About a tenth of charged sites have a potential that is centred away from the guest, and can be further off. VASP's r²SCAN, at the same structures, differed from 21 energies of solution by a mean of 0.04 eV (1.5%). A search twice as hard found a site over 0.1 eV lower for 16 of 81 charges, and ended that much higher for 3. Real films have rarer and deeper sites, and other defects, than a few small cells do, and their density may differ.", "film_alone": {"atoms_in_a_cell": {"O": 63, "Y": 42}, "density_g_per_cm3": 5.19, "r²SCAN_permittivity_at_Γ_as_a_median_of_three_cells": {"static": 17.87, "optical": 3.85}, "gap_at_Γ_eV": {"r²SCAN": 4.22, "r²SCAN+rVV10": 4.15, "PBEsol": 3.64, "HSE06": 5.21, "DD-PBE0": 6.03}}, "definitions": "An energy of solution is that of moving one atom from its own crystal (bcc Cs, relaxed in each semilocal method on a dense mesh), or from the vacuum, to the lowest site found in a cell. Any electrons go to or from the middle of that method's gap. A real contact sets another Fermi level, and each eV higher adds the charge × 1 eV, so a negative energy needn't mean that the metal dissolves. A charge is the whole cell's, and needn't be the guest's oxidation state. Its images are corrected by Kumagai and Oba's scheme. Charges from 0 to +1 were tried. A learned potential relaxed over 100 starts in a cell, in its voids and its bonds, and at each charge r²SCAN relaxed the lowest few and some others. The guest replaces no atom, so a slow reaction with the film could end lower. A charge has values only if r²SCAN leaves no loose electron, hole or spin in the film in at least half of the cells, though the film's own bonds may take up or give a pair of electrons. A level under 0 or over the gap lies in a band. Two of the film's atoms count as bonded up to 0.33 Å over their covalent radii's sum, unless both are Si, Ge, B or P and they share two or more N, O or C neighbours. A bond is listed as broken or made only if their distance also changes by over 0.5 Å, and a metal's contacts with metals, Si or Ge aren't listed.", "stablest_charge_at_mid-gap": {"r²SCAN": "+1", "r²SCAN+rVV10": "+1", "PBEsol": "+1", "HSE06": "+1", "DD-PBE0": "+1"}, "its_mean_energy_of_solution_eV": {"from_its_crystal": {"r²SCAN": 0.81, "r²SCAN+rVV10": 0.36, "PBEsol": 0.29}, "from_the_free_atom": {"r²SCAN": 0.14, "r²SCAN+rVV10": -0.41, "PBEsol": -0.48, "HSE06": 0.15, "DD-PBE0": 0.08}}, "references'_moments_μB": {"the_free_atom": 1.0}, "methods_agree_on": {"the_sign_from_its_crystal": true, "the_sign_from_the_free_atom": false}, "by_charge": {"+1": {"mean_from_its_crystal_eV": {"r²SCAN": 0.81, "r²SCAN+rVV10": 0.36, "PBEsol": 0.29}, "mean_from_the_free_atom_eV": {"r²SCAN": 0.14, "r²SCAN+rVV10": -0.41, "PBEsol": -0.48, "HSE06": 0.15, "DD-PBE0": 0.08}, "r²SCAN_lowest_sites": {"cell 2": {"from_its_crystal_eV": 0.81, "charge_correction_in_that_eV": 0.12, "film's_bonds_changed": {"broken": {"Y–O": 8}, "made": {"Y–O": 8}}, "neighbours_Å": "O 2.77, O 2.79, O 2.90, O 3.00, O 3.07, O 3.08, O 3.17, O 3.18, Y 3.31, O 3.57", "guest's_Bader_charge_e": 0.76, "cell's_moment_μB": 0, "atoms_within_3.6_Å_of_the_guest_xyz": "O 0.81 1.25 2.34; O -1.59 -1.73 -1.50; O 1.63 -0.35 -2.37; O -2.14 -1.17 1.75; O 0.83 -2.66 1.28; O -1.99 1.69 -1.64; O -1.89 2.11 1.42; O 1.34 2.88 -0.27; Y 2.52 -1.05 1.88; Y 0.15 -2.00 -2.81; Y 2.89 1.42 -1.37; O 3.53 0.30 0.44"}}}}, "charges_with_no_value": {"0": "In r²SCAN an electron lies in the film, away from the guest, in most or all of the cells."}, "run_times": ["the guest's starting places, by geometry alone: 6 s on 4 vCPUs (AMD EPYC 9755).", "relaxations with a learned potential, and not DFT, 4 runs (106 atoms): 5 to 14 s each on one shared H100.", "relaxations at each charge, in r²SCAN at the searches' cutoff, in our DFT code (106 atoms): 52 s on one H100.", "single points in r²SCAN, then r²SCAN+rVV10, then PBEsol, with the search for lower states, in our DFT code, 2 runs (105 to 106 atoms): 120 to 128 s each on 8 vCPUs (AMD EPYC, AMD EPYC 9755).", "single points in HSE06, then DD-PBE0, with the search for lower states, in our DFT code (105 atoms): 14 s on one H200.", "relaxations of the film with the guest taken out, in r²SCAN at the searches' cutoff, in our DFT code (105 atoms): 153 s on 4 vCPUs (AMD EPYC 9755).", "single points in r²SCAN, with the search for lower states, in our DFT code (105 atoms): 89 s on 8 vCPUs (AMD EPYC 9755).", "single points in HSE06, then DD-PBE0, with the search for lower states, in our DFT code (106 atoms): 15 s on one H100.", "the free atom in r²SCAN, in our DFT code (1 atoms): 30 s on 8 vCPUs (AMD EPYC).", "the free atom in r²SCAN+rVV10, in our DFT code (1 atoms): 37 s on 8 vCPUs (AMD EPYC).", "the free atom in PBEsol, in our DFT code (1 atoms): 22 s on 8 vCPUs (AMD EPYC).", "the free atom in HSE06, in our DFT code (1 atoms): 32 s on 8 vCPUs (AMD EPYC).", "the free atom in DD-PBE0, in our DFT code (1 atoms): 50 s on 8 vCPUs (AMD EPYC 9755).", "the guest's own crystal, relaxed in r²SCAN, in our DFT code (1 atoms): 26 s on 8 vCPUs (AMD EPYC).", "the guest's own crystal, relaxed in r²SCAN+rVV10, in our DFT code (1 atoms): 19 s on 8 vCPUs (AMD EPYC).", "the guest's own crystal, relaxed in PBEsol, in our DFT code (1 atoms): 12 s on 8 vCPUs (AMD EPYC)."]}